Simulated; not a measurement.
{"formula": "Al4CO4", "space_group": "Cmc2_1", "property": "core-level binding energy in X-ray photoemission", "of": {"line": "C 1s"}, "method": {"name": "HSE06 without the valence electrons' spin–orbit coupling, with a core electron taken out of one atom in a supercell of 54 atoms, and the valence electrons relaxed (ΔSCF)", "program": "dft", "known_error": "In our tests without moments, this calculation in HSE06 missed 25 measured lines of B to Ti by 0.45 eV on average, mostly on the low side."}, "notes": ["The hole leaves the supercell charged. The DFT code adds 0.75 eV for its periodic images, with the electrons' permittivity of 3.1 to 3.2 that it gives in r²SCAN.", "Counted from the valence band's top, an energy tells as much of that top as of the atom's charge, and a spectrum that is counted from the Fermi level would lie higher.", "The energies are the calculation's own, with no measured line to set their scale. In the supercell, the DFT code's search for a lower state of the electrons was off. Satellites, vibrations and surfaces are left out.", "The remaining notes are on the crystal's structure and ground state.", "The gap in r²SCAN is typically 20 to 30% too narrow, by our tests."], "structure": {"cell": {"a": 5.738, "b": 8.539, "c": 9.095}, "sites": [["Al", "4a", 0, 0.0619, 0], ["Al", "4a", 0, 0.3986, 0.0804], ["Al", "8b", 0.2288, 0.3359, 0.7904], ["C", "4a", 0, 0.1952, 0.1747], ["O", "4a", 0, 0.1952, 0.8448], ["O", "4a", 0, 0.4418, 0.7008], ["O", "8b", 0.2449, 0.0652, 0.4661]], "relaxed_in": "r²SCAN", "starting_structure": "a measured one from the Crystallography Open Database"}, "values": {"binding_energy_from_the_valence_band_top_eV": 278.86, "counted_from": "the valence band's top"}, "ground_state": {"method": "r²SCAN", "program": "dft", "energy_above_hull_meV_per_atom": 0, "magnetic_order": "none"}, "notes_on_the_results": {"notes": ["The same calculation in plain r²SCAN gives 279.74 eV. Part of that difference is the core's own, and alike in all of the element's crystals."]}, "run_times": {"this_property": ["HSE06 single point (18 atoms, 18 k-points): 9 s on 16 vCPUs (AMD EPYC).", "r²SCAN DFPT permittivity and Born charges with their ground state (18 atoms, 48 k-points, further k-points of its own for the field's response): 12 s on 16 vCPUs (AMD EPYC).", "pydefect, image-charge correction: 2 s on 4 vCPUs (Intel Xeon).", "HSE06 ΔSCF core-level binding energy from a ground state and a spin-polarised core-hole run (54 atoms, 6 k-points): 4.1 min on 16 vCPUs (AMD EPYC).", "r²SCAN single point (18 atoms, 18 k-points): 9 s on 4 vCPUs (AMD EPYC).", "r²SCAN ΔSCF core-level binding energy from a ground state and a spin-polarised core-hole run (54 atoms, 6 k-points): 34 s on 16 vCPUs (AMD EPYC).", "Together these used 81 vCPU-minutes."]}}